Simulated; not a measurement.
{"series": "Monolayers with C on the site of an anion beside a vacancy on the site of an anion across the layer", "what_changes": "the host", "about": "These values are gathered from the members' own records, and the series may have further members that aren't given here. A pair of members is compared in the methods that have both. The methods disagree on it if two put it in opposite orders, each by more than any stated margin, and it's otherwise too close to tell if one is within that margin. Signs are counted likewise. A percentage is null where the mean size is within the margin. Agreement between methods doesn't show that they're right.", "quantities": [{"quantity": "the neutral defect's formation energy, with every element from its own phase, in eV", "methods_and_checks": ["Plane-wave DFT, of single defects or pairs in free-standing monolayers, in cells of 72 to 252 sites at Γ, with no spin–orbit coupling. Each charge's lowest shape and spin was searched for, and charged cells are corrected to a lone defect. HSE06, r²SCAN+rVV10 and rev-vdW-DF2 are relaxed on their own lattices. The screened hybrid, whose exact exchange follows the sheet's screening, is a single point on HSE06's structure. X_Y is X on a site of Y, v a vacancy, ad an adatom and i an interstitial. The levels missed their lab check, by about 15% of the gap against 12 that were measured on substrates, and ordered those no better than chance. HSE06's type of doping was right in 24 of 26 cases. No formation energy was checked against a measurement."], "members": [{"member": "C_S–v_S(across) in MoS₂", "HSE06": 5.57, "r²SCAN+rVV10": 5.56, "rev-vdW-DF2": 5.44}, {"member": "C_S–v_S(across) in WS₂", "HSE06": 5.74, "r²SCAN+rVV10": 5.68, "rev-vdW-DF2": 5.52}, {"member": "C_Se–v_Se(across) in WSe₂", "HSE06": 4.91, "r²SCAN+rVV10": 4.74, "rev-vdW-DF2": 4.48}, {"member": "C_Se–v_Se(across) in MoSe₂", "HSE06": 4.95, "r²SCAN+rVV10": 4.82, "rev-vdW-DF2": 4.59}, {"member": "C_Te–v_Te(across) in MoTe₂", "HSE06": 3.83, "r²SCAN+rVV10": 3.61, "rev-vdW-DF2": 3.44}, {"member": "C_S–v_S(across) in HfS₂", "HSE06": 6.82, "r²SCAN+rVV10": 6.9, "rev-vdW-DF2": 6.39}, {"member": "C_Se–v_Se(across) in PtSe₂", "note": "The defect overlaps its images, so this value depends on the cell's size. In r²SCAN+rVV10 it moves by +0.27 eV from Γ to the zone's boundary.", "HSE06": 5.66, "r²SCAN+rVV10": 5.38, "rev-vdW-DF2": 4.9}, {"member": "C_S–v_S(across) in SnS₂", "note": "At the charge 0 the same atoms were 0.6 eV lower as another defect, in HSE06, which isn't counted.", "HSE06": 5.71, "r²SCAN+rVV10": 5.87, "rev-vdW-DF2": 5.38}], "agreement": {"margin": 0.1, "all methods": {"on_each_member's_sign": {"agree": 8, "disagree": 0}, "on_each_pair's_order": {"agree": 21, "disagree": 1, "too_close_to_tell": 6}}, "r²SCAN+rVV10 against HSE06": {"on_each_member's_sign": {"agree": 8, "disagree": 0}, "on_each_pair's_order": {"agree": 23, "disagree": 0, "too_close_to_tell": 5}, "mean_difference": -0.0788, "mean_absolute_difference_as_percent_of_the_mean_size": 2.6, "mean_absolute_difference_in_changes_between_members_as_percent_of_their_mean_size": 18.7}, "rev-vdW-DF2 against HSE06": {"on_each_member's_sign": {"agree": 8, "disagree": 0}, "on_each_pair's_order": {"agree": 21, "disagree": 0, "too_close_to_tell": 7}, "mean_difference": -0.381, "mean_absolute_difference_as_percent_of_the_mean_size": 7.1, "mean_absolute_difference_in_changes_between_members_as_percent_of_their_mean_size": 21.1}}}, {"quantity": "the (+1/0) level, in eV above the middle of each method's own gap", "methods_and_checks": ["Plane-wave DFT, of single defects or pairs in free-standing monolayers, in cells of 72 to 252 sites at Γ, with no spin–orbit coupling. Each charge's lowest shape and spin was searched for, and charged cells are corrected to a lone defect. HSE06, r²SCAN+rVV10 and rev-vdW-DF2 are relaxed on their own lattices. The screened hybrid, whose exact exchange follows the sheet's screening, is a single point on HSE06's structure. X_Y is X on a site of Y, v a vacancy, ad an adatom and i an interstitial. The levels missed their lab check, by about 15% of the gap against 12 that were measured on substrates, and ordered those no better than chance. HSE06's type of doping was right in 24 of 26 cases. No formation energy was checked against a measurement."], "members": [{"member": "C_S–v_S(across) in MoS₂", "note": "HSE06's gap is 2.22 eV.", "HSE06": -1.23, "screened hybrid": -1.18, "r²SCAN+rVV10": -1.12, "rev-vdW-DF2": -1.14}, {"member": "C_S–v_S(across) in WS₂", "note": "HSE06's gap is 2.36 eV.", "HSE06": -1.39, "screened hybrid": -1.34, "r²SCAN+rVV10": -1.26, "rev-vdW-DF2": -1.25}, {"member": "C_Se–v_Se(across) in WSe₂", "note": "HSE06's gap is 2.08 eV.", "HSE06": -1.27, "screened hybrid": -1.2, "r²SCAN+rVV10": -1.13}, {"member": "C_Se–v_Se(across) in MoSe₂", "note": "HSE06's gap is 1.98 eV.", "HSE06": -1.12, "screened hybrid": -1.06, "r²SCAN+rVV10": -1.0, "rev-vdW-DF2": -1.03}, {"member": "C_Te–v_Te(across) in MoTe₂", "note": "HSE06's gap is 1.57 eV.", "HSE06": -0.82, "screened hybrid": -0.77, "r²SCAN+rVV10": -0.74, "rev-vdW-DF2": -0.77}, {"member": "C_S–v_S(across) in HfS₂", "note": "HSE06's gap is 2.18 eV. In HSE06 the charge +1 is never the lowest (negative U).", "HSE06": -0.5, "screened hybrid": -0.51, "r²SCAN+rVV10": -0.55, "rev-vdW-DF2": -0.63}, {"member": "C_Se–v_Se(across) in PtSe₂", "note": "HSE06's gap is 1.98 eV.", "HSE06": -0.91, "screened hybrid": -0.88, "r²SCAN+rVV10": -0.88, "rev-vdW-DF2": -0.8}, {"member": "C_S–v_S(across) in SnS₂", "note": "HSE06's gap is 2.52 eV. At the charge 0 the same atoms were 0.6 eV lower as another defect, in HSE06, which isn't counted.", "HSE06": 0.36, "screened hybrid": 0.4, "r²SCAN+rVV10": 0.28, "rev-vdW-DF2": 0.12}], "agreement": {"margin": 0.1, "all methods": {"on_each_member's_sign": {"agree": 8, "disagree": 0}, "on_each_pair's_order": {"agree": 26, "disagree": 0, "too_close_to_tell": 2}}, "screened hybrid against HSE06": {"on_each_member's_sign": {"agree": 8, "disagree": 0}, "on_each_pair's_order": {"agree": 26, "disagree": 0, "too_close_to_tell": 2}, "mean_difference": 0.0425, "mean_absolute_difference_as_percent_of_the_mean_size": 4.7, "mean_absolute_difference_in_changes_between_members_as_percent_of_their_mean_size": 4.2}, "r²SCAN+rVV10 against HSE06": {"on_each_member's_sign": {"agree": 8, "disagree": 0}, "on_each_pair's_order": {"agree": 26, "disagree": 0, "too_close_to_tell": 2}, "mean_difference": 0.06, "mean_absolute_difference_as_percent_of_the_mean_size": 9.7, "mean_absolute_difference_in_changes_between_members_as_percent_of_their_mean_size": 15.6}, "rev-vdW-DF2 against HSE06": {"on_each_member's_sign": {"agree": 7, "disagree": 0}, "on_each_pair's_order": {"agree": 20, "disagree": 0, "too_close_to_tell": 1}, "mean_difference": 0.0157, "mean_absolute_difference_as_percent_of_the_mean_size": 13.4, "mean_absolute_difference_in_changes_between_members_as_percent_of_their_mean_size": 23.7}}}, {"quantity": "the (0/-1) level, in eV above the middle of each method's own gap", "methods_and_checks": ["Plane-wave DFT, of single defects or pairs in free-standing monolayers, in cells of 72 to 252 sites at Γ, with no spin–orbit coupling. Each charge's lowest shape and spin was searched for, and charged cells are corrected to a lone defect. HSE06, r²SCAN+rVV10 and rev-vdW-DF2 are relaxed on their own lattices. The screened hybrid, whose exact exchange follows the sheet's screening, is a single point on HSE06's structure. X_Y is X on a site of Y, v a vacancy, ad an adatom and i an interstitial. The levels missed their lab check, by about 15% of the gap against 12 that were measured on substrates, and ordered those no better than chance. HSE06's type of doping was right in 24 of 26 cases. No formation energy was checked against a measurement."], "members": [{"member": "C_S–v_S(across) in MoS₂", "note": "HSE06's gap is 2.22 eV.", "HSE06": 0.66, "screened hybrid": 0.68, "r²SCAN+rVV10": 0.66, "rev-vdW-DF2": 0.7}, {"member": "C_S–v_S(across) in WS₂", "note": "HSE06's gap is 2.36 eV.", "HSE06": 0.76, "screened hybrid": 0.76, "r²SCAN+rVV10": 0.75, "rev-vdW-DF2": 0.76}, {"member": "C_Se–v_Se(across) in WSe₂", "note": "HSE06's gap is 2.08 eV.", "HSE06": 0.61, "screened hybrid": 0.61, "r²SCAN+rVV10": 0.61, "rev-vdW-DF2": 0.63}, {"member": "C_Se–v_Se(across) in MoSe₂", "note": "HSE06's gap is 1.98 eV.", "HSE06": 0.5, "screened hybrid": 0.53, "r²SCAN+rVV10": 0.54, "rev-vdW-DF2": 0.58}, {"member": "C_Te–v_Te(across) in MoTe₂", "note": "HSE06's gap is 1.57 eV.", "HSE06": 0.38, "screened hybrid": 0.43, "r²SCAN+rVV10": 0.44, "rev-vdW-DF2": 0.51}, {"member": "C_S–v_S(across) in HfS₂", "note": "HSE06's gap is 2.18 eV.", "HSE06": 1.35, "screened hybrid": 1.28}, {"member": "C_Se–v_Se(across) in PtSe₂", "note": "HSE06's gap is 1.98 eV.", "HSE06": 0.52, "screened hybrid": 0.56, "r²SCAN+rVV10": 0.58, "rev-vdW-DF2": 0.62}, {"member": "C_S–v_S(across) in SnS₂", "note": "HSE06's gap is 2.52 eV. At the charge 0 the same atoms were 0.6 eV lower as another defect, in HSE06, which isn't counted.", "HSE06": 1.13, "screened hybrid": 1.07, "r²SCAN+rVV10": 1.02, "rev-vdW-DF2": 0.98}], "agreement": {"margin": 0.1, "all methods": {"on_each_member's_sign": {"agree": 8, "disagree": 0}, "on_each_pair's_order": {"agree": 21, "disagree": 0, "too_close_to_tell": 7}}, "screened hybrid against HSE06": {"on_each_member's_sign": {"agree": 8, "disagree": 0}, "on_each_pair's_order": {"agree": 22, "disagree": 0, "too_close_to_tell": 6}, "mean_difference": 0.00125, "mean_absolute_difference_as_percent_of_the_mean_size": 4.6, "mean_absolute_difference_in_changes_between_members_as_percent_of_their_mean_size": 13.5}, "r²SCAN+rVV10 against HSE06": {"on_each_member's_sign": {"agree": 7, "disagree": 0}, "on_each_pair's_order": {"agree": 14, "disagree": 0, "too_close_to_tell": 7}, "mean_difference": 0.00571, "mean_absolute_difference_as_percent_of_the_mean_size": 6.1, "mean_absolute_difference_in_changes_between_members_as_percent_of_their_mean_size": 23.7}, "rev-vdW-DF2 against HSE06": {"on_each_member's_sign": {"agree": 7, "disagree": 0}, "on_each_pair's_order": {"agree": 14, "disagree": 0, "too_close_to_tell": 7}, "mean_difference": 0.0314, "mean_absolute_difference_as_percent_of_the_mean_size": 11.4, "mean_absolute_difference_in_changes_between_members_as_percent_of_their_mean_size": 37.8}}}]}